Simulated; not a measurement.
{"series": "Wet etching of Si(NH₂)₃–NHSi(NH₂)₃, with 3 further water molecules", "what_changes": "the etchant", "about": "These values are gathered from the members' own records, and the series may have further members that aren't given here. A pair of members is compared in the methods that have both. The methods disagree on it if two put it in opposite orders, each by more than any stated margin, and it's otherwise too close to tell if one is within that margin. Signs are counted likewise. A percentage is null where the mean size is within the margin. Agreement between methods doesn't show that they're right.", "quantities": [{"quantity": "the free-energy barrier at 25 °C, in kJ/mol, as the largest rise from the separate reactants, their complex or an intermediate", "methods_and_checks": ["Each cluster is a free molecule, whose name gives the bond that breaks after a dash, or as atoms 1 and 2 of its SMILES, and one step's rate isn't a film's etch rate. The functionals' values are def2-TZVPD single points by PySCF 2.15.1, in SMD water unless another continuum is named, on B3LYP-D4's structures, which a learned potential proposed, and with B3LYP-D4's vibrations. Any CCSD(T) is Psi4 1.11's DLPNO, with MP2's correction to the basis limit and ωB97M-V's solvation. The separate reactants are the cluster alone, and the etchant with its waters, each at 1 mol/L but for water, which is pure. Every method's barrier is along the path whose top is the lowest found by ωB97M-V, though it may start from a minimum beside that path, and every method's highest free energy is on that same path, which needn't be the lowest by the other methods. These calculations missed their check against measurements. ωB97M-V's barriers are 13 kJ/mol (17%) off on average for molecules in water, and order 49 of 53 clearly different pairs rightly, but its differences are about as far off as the measured ones are large. Against films' etch rates it's 27 kJ/mol (30%) off for Si, Ge and their compounds, and 44 (54%) too low for metals' oxides. It orders only 24 of 35 clear pairs of films rightly, and wrongly makes nitride faster than silica in dilute HF, and Ge slower than Si in H₂O₂.", {"for": ["OH⁻", "H₃O⁺ (hydrolysis)", "water, helped by H₃PO₄"], "about": "Water's own path also runs in such a bath, so a barrier above water's doesn't mean that this etchant slows the step."}, {"for": ["HF with H₃O⁺"], "about": "The etchant's parts start together, and the cost of bringing them together from a dilute bath is left out."}]}, {"quantity": "the path's highest free energy above the separate reactants at 25 °C, in kJ/mol", "methods_and_checks": ["Each cluster is a free molecule, whose name gives the bond that breaks after a dash, or as atoms 1 and 2 of its SMILES, and one step's rate isn't a film's etch rate. The functionals' values are def2-TZVPD single points by PySCF 2.15.1, in SMD water unless another continuum is named, on B3LYP-D4's structures, which a learned potential proposed, and with B3LYP-D4's vibrations. Any CCSD(T) is Psi4 1.11's DLPNO, with MP2's correction to the basis limit and ωB97M-V's solvation. The separate reactants are the cluster alone, and the etchant with its waters, each at 1 mol/L but for water, which is pure. Every method's barrier is along the path whose top is the lowest found by ωB97M-V, though it may start from a minimum beside that path, and every method's highest free energy is on that same path, which needn't be the lowest by the other methods. These calculations missed their check against measurements. ωB97M-V's barriers are 13 kJ/mol (17%) off on average for molecules in water, and order 49 of 53 clearly different pairs rightly, but its differences are about as far off as the measured ones are large. Against films' etch rates it's 27 kJ/mol (30%) off for Si, Ge and their compounds, and 44 (54%) too low for metals' oxides. It orders only 24 of 35 clear pairs of films rightly, and wrongly makes nitride faster than silica in dilute HF, and Ge slower than Si in H₂O₂.", {"for": ["OH⁻", "H₃O⁺ (hydrolysis)", "water, helped by H₃PO₄"], "about": "Water's own path also runs in such a bath, so a barrier above water's doesn't mean that this etchant slows the step."}, {"for": ["HF with H₃O⁺"], "about": "The etchant's parts start together, and the cost of bringing them together from a dilute bath is left out."}], "members": [{"member": "water", "ωB97M-V": 72.1, "PBE0-D3(BJ)": 64.1, "r²SCAN-D4": 60.0, "LC-ωPBE-D3(BJ)": 69.0, "ωB97M-V in C-PCM": 76.1}, {"member": "OH⁻", "ωB97M-V": 72.2, "PBE0-D3(BJ)": 71.7, "r²SCAN-D4": 66.9, "LC-ωPBE-D3(BJ)": 77.6, "ωB97M-V in C-PCM": 87.5}, {"member": "H₃O⁺ (hydrolysis)", "ωB97M-V": -10.4, "PBE0-D3(BJ)": -16.3, "r²SCAN-D4": -15.5, "LC-ωPBE-D3(BJ)": -13.9, "ωB97M-V in C-PCM": -6.4}, {"member": "HF", "ωB97M-V": 16.9, "PBE0-D3(BJ)": 14.1, "r²SCAN-D4": 10.9, "LC-ωPBE-D3(BJ)": 15.9, "ωB97M-V in C-PCM": 25.6}, {"member": "F⁻", "ωB97M-V": 77.5, "PBE0-D3(BJ)": 71.7, "r²SCAN-D4": 62.5, "LC-ωPBE-D3(BJ)": 81.7, "ωB97M-V in C-PCM": 84.3}, {"member": "HF₂⁻", "ωB97M-V": 38.6, "PBE0-D3(BJ)": 34.5, "r²SCAN-D4": 25.2, "LC-ωPBE-D3(BJ)": 34.9, "ωB97M-V in C-PCM": 50.4}, {"member": "HF with H₃O⁺", "ωB97M-V": -61.0, "PBE0-D3(BJ)": -58.0, "r²SCAN-D4": -59.6, "LC-ωPBE-D3(BJ)": -61.1, "ωB97M-V in C-PCM": -65.4}, {"member": "H₃PO₄", "ωB97M-V": -2.0, "PBE0-D3(BJ)": -12.5, "r²SCAN-D4": -12.5, "LC-ωPBE-D3(BJ)": -11.9, "ωB97M-V in C-PCM": 14.7}, {"member": "water, helped by H₃PO₄", "ωB97M-V": -4.0, "PBE0-D3(BJ)": -15.2, "r²SCAN-D4": -14.0, "LC-ωPBE-D3(BJ)": -15.2, "ωB97M-V in C-PCM": 20.1}], "agreement": {"margin": 4.0, "all methods": {"on_each_member's_sign": {"agree": 7, "disagree": 2}, "on_each_pair's_order": {"agree": 30, "disagree": 1, "too_close_to_tell": 5}}, "PBE0-D3(BJ) against ωB97M-V": {"on_each_member's_sign": {"agree": 7, "disagree": 0, "too_close_to_tell": 2}, "on_each_pair's_order": {"agree": 31, "disagree": 0, "too_close_to_tell": 5}, "mean_difference": -5.09, "mean_absolute_difference_as_percent_of_the_mean_size": 14.6, "mean_absolute_difference_in_changes_between_members_as_percent_of_their_mean_size": 10.0}, "r²SCAN-D4 against ωB97M-V": {"on_each_member's_sign": {"agree": 7, "disagree": 0, "too_close_to_tell": 2}, "on_each_pair's_order": {"agree": 30, "disagree": 1, "too_close_to_tell": 5}, "mean_difference": -8.44, "mean_absolute_difference_as_percent_of_the_mean_size": 22.2, "mean_absolute_difference_in_changes_between_members_as_percent_of_their_mean_size": 10.9}, "LC-ωPBE-D3(BJ) against ωB97M-V": {"on_each_member's_sign": {"agree": 7, "disagree": 0, "too_close_to_tell": 2}, "on_each_pair's_order": {"agree": 32, "disagree": 0, "too_close_to_tell": 4}, "mean_difference": -2.54, "mean_absolute_difference_as_percent_of_the_mean_size": 11.9, "mean_absolute_difference_in_changes_between_members_as_percent_of_their_mean_size": 11.9}, "ωB97M-V in C-PCM against ωB97M-V": {"on_each_member's_sign": {"agree": 7, "disagree": 0, "too_close_to_tell": 2}, "on_each_pair's_order": {"agree": 33, "disagree": 0, "too_close_to_tell": 3}, "mean_difference": 9.67, "mean_absolute_difference_as_percent_of_the_mean_size": 27.0, "mean_absolute_difference_in_changes_between_members_as_percent_of_their_mean_size": 18.1}}}, {"quantity": "the free energy of the whole reaction with the neutral reagent, between separate molecules with no explicit water at 25 °C, in kJ/mol", "methods_and_checks": ["Each cluster is a free molecule, whose name gives the bond that breaks after a dash, or as atoms 1 and 2 of its SMILES, and one step's rate isn't a film's etch rate. The functionals' values are def2-TZVPD single points by PySCF 2.15.1, in SMD water unless another continuum is named, on B3LYP-D4's structures, which a learned potential proposed, and with B3LYP-D4's vibrations. Any CCSD(T) is Psi4 1.11's DLPNO, with MP2's correction to the basis limit and ωB97M-V's solvation. The separate reactants are the cluster alone, and the etchant with its waters, each at 1 mol/L but for water, which is pure.", "Against eight measured equilibria, ωB97M-V's net reactions are 28 kJ/mol (109%) too favourable for the four in which HF replaces a borate's OH, and 6 (47%) off on average for the rest.", {"for": ["HF"], "about": "Against the NBS tables (Wagman et al., J. Phys. Chem. Ref. Data 11, Suppl. 2, 1982), ωB97M-V in SMD hydrates a lone HF 14 kJ/mol (43%) too weakly, and a water 4 kJ/mol (16%) too strongly, which by itself makes the side with HF too high."}], "members": [{"member": "water", "ωB97M-V": -43.6, "PBE0-D3(BJ)": -40.4, "r²SCAN-D4": -46.1, "LC-ωPBE-D3(BJ)": -39.2, "CCSD(T)": -43.1, "ωB97M-V in C-PCM": -48.2}, {"member": "HF", "ωB97M-V": -89.8, "PBE0-D3(BJ)": -84.8, "r²SCAN-D4": -93.2, "LC-ωPBE-D3(BJ)": -85.2, "CCSD(T)": -87.9, "ωB97M-V in C-PCM": -91.3}, {"member": "H₃PO₄", "note": "The form of N[Si](N)(N)OP(=O)(O)O that is used has NH₃(Si) and O(P) in place of the named form's NH₂(Si) and OH(P), since none was found that is clearly lower by ωB97M-V.", "ωB97M-V": -78.3, "PBE0-D3(BJ)": -80.1, "r²SCAN-D4": -83.8, "LC-ωPBE-D3(BJ)": -81.9, "CCSD(T)": -77.9, "ωB97M-V in C-PCM": -69.6}], "agreement": {"margin": 4.0, "all methods": {"on_each_member's_sign": {"agree": 3, "disagree": 0}, "on_each_pair's_order": {"agree": 2, "disagree": 0, "too_close_to_tell": 1}}, "PBE0-D3(BJ) against ωB97M-V": {"on_each_member's_sign": {"agree": 3, "disagree": 0}, "on_each_pair's_order": {"agree": 3, "disagree": 0}, "mean_difference": 2.13, "mean_absolute_difference_as_percent_of_the_mean_size": 4.7, "mean_absolute_difference_in_changes_between_members_as_percent_of_their_mean_size": 14.7}, "r²SCAN-D4 against ωB97M-V": {"on_each_member's_sign": {"agree": 3, "disagree": 0}, "on_each_pair's_order": {"agree": 3, "disagree": 0}, "mean_difference": -3.8, "mean_absolute_difference_as_percent_of_the_mean_size": 5.4, "mean_absolute_difference_in_changes_between_members_as_percent_of_their_mean_size": 6.5}, "LC-ωPBE-D3(BJ) against ωB97M-V": {"on_each_member's_sign": {"agree": 3, "disagree": 0}, "on_each_pair's_order": {"agree": 2, "disagree": 0, "too_close_to_tell": 1}, "mean_difference": 1.8, "mean_absolute_difference_as_percent_of_the_mean_size": 6.0, "mean_absolute_difference_in_changes_between_members_as_percent_of_their_mean_size": 17.7}, "CCSD(T) against ωB97M-V": {"on_each_member's_sign": {"agree": 3, "disagree": 0}, "on_each_pair's_order": {"agree": 3, "disagree": 0}, "mean_difference": 0.933, "mean_absolute_difference_as_percent_of_the_mean_size": 1.3, "mean_absolute_difference_in_changes_between_members_as_percent_of_their_mean_size": 3.2}, "ωB97M-V in C-PCM against ωB97M-V": {"on_each_member's_sign": {"agree": 3, "disagree": 0}, "on_each_pair's_order": {"agree": 3, "disagree": 0}, "mean_difference": 0.867, "mean_absolute_difference_as_percent_of_the_mean_size": 7.0, "mean_absolute_difference_in_changes_between_members_as_percent_of_their_mean_size": 28.8}}}]}